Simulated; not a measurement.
{"formula": "Ba2In15Sn2", "space_group": "R-3m", "property": "orbital make-up of the electronic states", "method": {"name": "r²SCAN, with Löwdin's projections of the states", "program": "our DFT code", "known_error": "In our tests on 61 crystals, our DFT code and VASP agreed within 0.05 eV on a centre and 1 point on a share nine times in ten, but another choice of orbitals often changes a share by 10 to 60% of itself, and typically moves a centre by 0.1 eV, or by 0.3 for an early metal's d and 0.7 for a metal's p."}, "notes": ["Our DFT code projects the states on free atoms' orbitals, made orthogonal by Löwdin's method, and our own script averages over energy, so counts and shares are approximate.", "A shell's centre is the mean energy of the middle 80% of its filled states, over all its element's atoms, and its marks are the means around their 10% and 90% points. Its count includes its share of the bonds, so a formally empty shell has one too.", "Energies are from the Fermi level, and states are counted down to −17 eV. A shell may have gaps between its marks, so its centre is a mean and needn't be a level. Weight in a distant band can pull a mark far out, and the centre too.", "Densities of states are of both spins, and are converged to about 5%, except beside narrow peaks and in dips. Those at the Fermi level are averaged over about 0.1 eV, so beside a steep edge they take in its tail.", "The rest of the states lies in shells that aren't named, such as most elements' outer s, or in no orbital, as between the atoms. Most metals' empty p shells aren't projected on, so their neighbours' counts and shares take in part of that weight.", "The empty d shell of Ba is projected on for the shares, and not for the counts.", "The d shell of Ba is wide enough to take in part of the neighbours' states, so its weight at the Fermi level can be too high.", "These states are calculated without spin–orbit coupling, which would split Ba 5p, In 5p and Sn 5p.", "The remaining notes are on the crystal's structure and ground state.", "r²SCAN puts grey tin, the reference for Sn, about 0.1 eV per atom too far below white tin, the metal (against the real difference in Mehl et al., arXiv:2010.07168). So a metal's formation energy can be about 0.1 eV too high for each Sn atom, as our fit to measured intermetallics also finds, with a wide scatter. That changes its energy above the hull only where elemental Sn is a competing phase."], "values": {"filled_shells": {"Ba 5p": {"electrons_per_atom": 6.0, "centre_eV": -14.48, "lower_mark_eV": -14.6, "upper_mark_eV": -14.4}, "In 5s": {"electrons_per_atom": 1.3, "centre_eV": -4.9, "lower_mark_eV": -8.5, "upper_mark_eV": -1.2}, "In 5p": {"electrons_per_atom": 1.9, "centre_eV": -3.4, "lower_mark_eV": -8.0, "upper_mark_eV": -0.6}, "Sn 5s": {"electrons_per_atom": 1.7, "centre_eV": -6.3, "lower_mark_eV": -9.5, "upper_mark_eV": -1.5}, "Sn 5p": {"electrons_per_atom": 2.3, "centre_eV": -2.89, "lower_mark_eV": -7.4, "upper_mark_eV": -0.5}}, "states_at_the_fermi_level_per_eV_per_atom": 0.43, "mean_states_per_eV_per_atom_in_ranges_from_the_fermi_level": {"−1.5 to 0 eV": 0.44, "−0.3 to 0 eV": 0.43, "0 to 0.3 eV": 0.43, "0 to 1.5 eV": 0.51}, "shares_at_the_fermi_level_percent": {"In 5p": 56, "In 5s": 20, "Ba 5d": 9, "Sn 5p": 9, "Sn 5s": 2, "the rest": 4}, "states_at_the_fermi_level_per_eV_per_atom_of_its_element": {"Ba 5d": 0.37, "In 5s": 0.11, "In 5p": 0.3, "Sn 5s": 0.097, "Sn 5p": 0.35}}, "structure": {"cell": {"a": 10.598, "c": 16.85}, "sites": [["Ba", "6c", 0, 0, 0.3397], ["In", "9d", 0.5, 0, 0.5], ["In", "18f", 0.2871, 0, 0], ["In", "18h", 0.1616, 0.8384, 0.4734], ["Sn", "6c", 0, 0, 0.1084]], "relaxed_in": "r²SCAN", "starting_structure": "a calculated one from the Alexandria database"}, "ground_state": {"method": "r²SCAN", "program": "our DFT code", "energy_above_hull_meV_per_atom": 93, "magnetic_order": "none"}, "notes_on_the_results": {"notes": ["Within 1.5 eV of the Fermi level the density of states, per eV and atom and averaged over about 0.1 eV, is highest (0.61) at +1.20 eV. Within 1.5 eV of the Fermi level it is lowest (0.33) at −1.25 eV."]}, "run_times": {"this_property": ["Our DFT code, r²SCAN single point with density of states, 2 runs (19 atoms, 5×5×5 k-mesh, 8×8×8 k-mesh for the density of states): 53 s to 1.7 min each on 16 vCPUs.", "Of these, the runs added for the analysis of the shells (methods run: r²SCAN) used 14 vCPU-minutes.", "Of these, the runs added for the analysis of the Fermi level (methods run: r²SCAN) used 27 vCPU-minutes.", "A calculation may also rest on runs that weren't added for it."]}}